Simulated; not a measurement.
{"reaction": "BCl3(NCMe) → BCl3 + MeCN", "what": "Loss of NCMe from (acetonitrile)trichloroboron as a neutral molecule, in the gas", "ligands": {"NCMe": "acetonitrile"}, "about": "Each species is calculated as one uncharged molecule in vacuum, in its lowest form found, whatever its form in a real solid, liquid or vapour. Molecules are chosen to fill series, and some have never been made.", "series": ["Loss of NCMe from MCl3(NCMe) as a neutral molecule, in the gas", "Loss of L from BCl3L as a neutral molecule, in the gas", "Loss of NCMe from B(NCMe)Z3 as a neutral molecule, in the gas"], "method": {"program": "The DFT code, in Gaussian basis sets, with all electrons and scalar relativity (X2C).", "structures": "Shapes, conformers and spins were searched with the learned potential OrbMol-v2. The lowest few of each spin were then relaxed in PBE0-D3(BJ), which also gave the harmonic vibrations. That used x2c-TZVPPall on C and H, and the energies' basis on other atoms.", "energies": "Single points on those structures, each with a search for lower electronic states, in x2c-TZVPPall (quadruple zeta from K on) with added diffuse functions, and with no counterpoise correction. Open shells are unrestricted, and so is a singlet where that lowers it. Each species has the spin that is lowest in ωB97M-V, which is the main method. ωB97M(2) is a double hybrid.", "CCSD(T)": "On restricted Hartree–Fock orbitals, in x2c-TZVPPall, plus MP2's change on going to x2c-QZVPPall with added diffuse functions. Hf to Hg instead have cc-pwCVTZ-PP and cc-pwCVQZ-PP, with core potentials. The valence is correlated, with any shells just under it, and the rest is frozen. It isn't extrapolated to a complete basis.", "thermal_terms": "An ideal gas at 1 bar, of rigid rotors with PBE0-D3(BJ)'s unscaled harmonic vibrations. The entropy of modes under about 100 cm⁻¹ is damped by Grimme's formula. Only one conformer counts, so entropies and free energies of floppy molecules are rough. All the methods share these terms, and the spin–orbit shift.", "charges_and_bond_orders": "Intrinsic charges and spin populations come from the DFT code's own form of intrinsic atomic orbitals, and bond orders are Wiberg–Mayer indices in similar orbitals.", "spin_orbit_coupling": "Only degenerate radicals' first-order lowering is counted, from their PBE0 orbitals, or for a free atom from the DFT code's built-in PBE atom."}, "check_against_measurements": "On 25 measured binding enthalpies of neutral ligands (mostly CO on transition metals, and amines and ethers on group 13), ωB97M-V is off by a mean of 13 kJ/mol (12%), and misses the marks that were set beforehand. Its changes between like molecules are 52% off, and 23 of the 27 clear ones have the right sign. The other methods' mean errors are PBE0-D3(BJ) 14% (a miss), r²SCAN-D4 17% (a miss), ωB97M(2) 27% (a miss), CCSD(T) 9.9% on 18. CCSD(T)'s leaves out 2 cases with a free Cu atom or opposed spins, withheld by a rule made after this check showed that such values can be far off.", "check_of_the_search": "Of 139 random reactions that were searched again, with 2.5 times the effort and other random starts, 0 of 263 species and 2 of 32 saddles came out over 4 kJ/mol lower. The largest fall in a barrier was 41 kJ/mol (13%). The reaction enthalpies moved by a mean of 0.1 kJ/mol (0.04%). That leaves out 1 whose repeat hadn't ended.", "products_less_reactants": {"enthalpy_at_298_K_kJ_per_mol": {"ωB97M-V": 30.2, "PBE0-D3(BJ)": 39.6, "r²SCAN-D4": 35.0, "ωB97M(2)": 30.4, "CCSD(T)": 28.4}, "agreement": "The 5 values agree on its sign. They span 11 kJ/mol, or 37% of ωB97M-V's.", "its_parts_kJ_per_mol": {"ωB97M-V electronic energy": 36.3, "spin–orbit shift": 0.0, "PBE0-D3(BJ) zero-point energy": -6.1, "heating to 298 K": 0.1}, "PBE0-D3(BJ)_entropy_at_298_K_J_per_mol_K": 148, "ωB97M-V_Gibbs_energy_at_1_bar_kJ_per_mol": {"298 K": -14, "500 K": -46, "700 K": -78}, "D3(BJ)_dispersion's_part_of_PBE0's_value_kJ_per_mol": 9.3}, "the_broken_bond_in_PBE0-D3(BJ)": {"ligand": "NCMe", "distances_Å": {"B–N": 1.577}, "bond_order": 0.71, "relaxed_force_constant_N_per_m": 182, "ligand's_intrinsic_charge_e": 0.44, "ligand's_Bader_charge_e": 0.02, "electronic_energy_to_part_the_unrelaxed_fragments_kJ_per_mol": 142, "their_relaxation_afterwards_kJ_per_mol": {"the rest": -96, "the ligand": -1}}, "ceilings_on_the_rate": {"method": "A rough ceiling, as no path was searched: the equilibrium constant, times the rate at which the two products would rejoin if every collision of hard spheres 5 Å across did so, and at most kT/h. A barrier to rejoining, a change of spin or the need to line up makes the real rate lower, perhaps by powers of ten. It's the forward rate alone, in the high-pressure limit, so a small molecule at a reactor's pressure can be far slower, and a surface far faster. The rates aren't checked against measurements, and an error of 10 kJ/mol changes one 8-fold at 300 °C. The methods share their entropies, whose error can be tenfold too, and isn't in the spread.", "200 °C": "In every method it's at the cap that kT/h sets, 10^13.0 per s, so the energies don't limit it.", "300 °C": "In every method it's at the cap that kT/h sets, 10^13.1 per s, so the energies don't limit it.", "400 °C": "In every method it's at the cap that kT/h sets, 10^13.1 per s, so the energies don't limit it."}, "species": [{"species": "BCl3(NCMe)", "name": "(acetonitrile)trichloroboron", "formula": "C2H3BCl3N", "spin": "singlet", "starts_relaxed": {"by the learned potential": 40, "by DFT, until clearly higher": 2}, "in_PBE0-D3(BJ)": {"bonds_to_the_centre": [{"ligand": "Cl", "count": 3, "distances_Å": {"B–Cl": 1.823}, "bond_order": 0.98, "relaxed_force_constant_N_per_m": 242, "ligand's_intrinsic_charge_e": -0.19}, {"ligand": "NCMe", "count": 1, "distances_Å": {"B–N": 1.577}, "bond_order": 0.71, "relaxed_force_constant_N_per_m": 182, "ligand's_intrinsic_charge_e": 0.44}], "angles_degrees": {"Cl–B–Cl": [113, 114], "Cl–B–N": [105]}, "centre's_charge_e": {"intrinsic": 0.14, "Bader": 2.08}, "dipole_moment_D": 9.49, "highest_filled_level_eV": -7.71, "orbital_gap_eV": 6.25, "zero_point_energy_kJ_per_mol": 145.6, "entropy_at_298_K_J_per_mol_K": 383, "strongest_harmonic_infrared_bands_[cm⁻¹,km/mol]": [[676, 148], [794, 515], [1015, 12], [1450, 29], [2481, 75]], "atoms_Å": "B 0.000 0.000 0.000; Cl -1.291 -1.063 0.726; Cl -0.628 1.605 -0.596; Cl 1.489 0.148 1.042; C 1.261 -2.000 -3.415; C 0.823 -1.309 -2.232; N 0.477 -0.761 -1.296; H 0.707 -2.934 -3.517; H 1.080 -1.372 -4.289; H 2.327 -2.216 -3.336"}}, {"species": "BCl3", "name": "boron trichloride", "formula": "BCl3", "spin": "singlet", "starts_relaxed": {"by the learned potential": 16, "by DFT, until clearly higher": 3}, "in_PBE0-D3(BJ)": {"bonds_to_the_centre": [{"ligand": "Cl", "count": 3, "distances_Å": {"B–Cl": 1.737}, "bond_order": 1.21, "relaxed_force_constant_N_per_m": 364, "ligand's_intrinsic_charge_e": -0.05}], "angles_degrees": {"Cl–B–Cl": [120]}, "centre's_charge_e": {"intrinsic": 0.14, "Bader": 2.07}, "dipole_moment_D": 0.0, "highest_filled_level_eV": -9.11, "orbital_gap_eV": 7.33, "zero_point_energy_kJ_per_mol": 20.2, "entropy_at_298_K_J_per_mol_K": 290, "strongest_harmonic_infrared_bands_[cm⁻¹,km/mol]": [[252, 1], [456, 4], [973, 698]], "atoms_Å": "B 0.000 0.000 0.000; Cl 0.455 -1.062 -1.298; Cl -0.005 1.720 -0.246; Cl -0.449 -0.658 1.544"}}, {"species": "MeCN", "name": "acetonitrile", "formula": "C2H3N", "smiles": "CC#N", "spin": "singlet"}], "run_times": ["search over shapes, conformers and spins, with the learned potential OrbMol-v2, 3 runs (4 to 10 atoms): 12 to 54 s each on 4 vCPUs (AMD EPYC).", "PBE0-D3(BJ) relaxations and vibrations, in the DFT code, 3 runs (4 to 10 atoms): 22 to 118 s each on 4 vCPUs (AMD EPYC).", "single points in four functionals, with PBE0's charges and bond orders, in the DFT code, 3 runs (4 to 10 atoms): 14 to 114 s each on 4 vCPUs (AMD EPYC).", "CCSD(T) in a triple-zeta basis, and MP2 in a quadruple-zeta one, in the DFT code (10 atoms): 50 s on 16 vCPUs (AMD EPYC).", "CCSD(T) in a triple-zeta basis, and MP2 in a quadruple-zeta one, in the DFT code (4 atoms): 7 s on 8 vCPUs (AMD EPYC).", "CCSD(T) in a triple-zeta basis, and MP2 in a quadruple-zeta one, in the DFT code (6 atoms): 6 s on 4 vCPUs (AMD EPYC).", "PBE0-D3(BJ) single points of the two unrelaxed fragments, in the DFT code (4 atoms): 7 s on 4 vCPUs (AMD EPYC)."]}